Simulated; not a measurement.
{"formula": "Ba3ThSe7", "space_group": "Imm2", "property": "relaxed structure and ground state", "method": {"name": "LAK", "program": "VASP 6.6.1", "in_general": "The crystal is relaxed with density functional theory in VASP, a plane-wave PAW code, using LAK, a meta-GGA functional, with spin. DFT starts from a learned potential's guess (PET-MAD or PET-OMat) where that lies near the starting structure, and from the starting structure too where the guess goes far. A few collinear magnetic orders are tried wherever a moment survives, and the relaxation keeps the starting symmetry unless such an order lowers it. All this is at 0 K, for perfectly ordered crystals, without zero-point energy, spin–orbit coupling, a Hubbard U or long-range dispersion forces. VASP gives the energies, forces and stresses, and our own optimiser moves the atoms and the cell, with the stress corrected for the finite cutoff."}, "notes": ["Thorium has no stable isotope, so this crystal is radioactive."], "structure": {"cell": {"a": 5.928, "b": 12.738, "c": 9.737}, "sites": [["Ba", "2a", 0, 0, 0], ["Ba", "4d", 0, 0.2604, 0.2937], ["Th", "2b", 0, 0.5, 0.9093], ["Se", "2a", 0, 0, 0.3474], ["Se", "4c", 0.2986, 0, 0.7002], ["Se", "4d", 0, 0.2684, 0.9502], ["Se", "4d", 0, 0.4063, 0.6127]], "relaxed_in": "LAK", "starting_structure": "a calculated one from the Materials Project", "before_relaxation": {"space_group": "Imm2", "cell": {"a": 5.867, "b": 12.618, "c": 9.625}, "sites": [["Ba", "2a", 0, 0, 0], ["Ba", "4d", 0, 0.2606, 0.2925], ["Th", "2b", 0, 0.5, 0.9085], ["Se", "2a", 0, 0, 0.35], ["Se", "4c", 0.2969, 0, 0.6985], ["Se", "4d", 0, 0.268, 0.9487], ["Se", "4d", 0, 0.4057, 0.614]]}}, "values": {"volume_Å3_per_atom": 33.42, "density_g_per_cm3": 5.41, "formation_energy_eV_per_atom": -1.868, "band_gap_eV": 1.51, "least_direct_gap_eV": 1.53, "magnetic_order": "none"}, "notes_on_the_results": {"notes": ["Relaxed Ba₃ThSe₇: space group Imm2, 11 atoms in the primitive cell, 33.42 Å³ per atom, 5.41 g/cm³", "Neighbours: Ba1 has 9 Se (5 at 3.38, 2 at 3.41 and 2 at 3.45 Å). Ba2 has 9 Se at 3.35 to 4.05 Å. Th has 8 Se at 2.98 to 3.13 Å. Se1 has 2 Th at 3.02 Å (157° apart) and 3 Ba (2 at 3.36 and 1 at 3.38 Å). Se2 has 1 Se at 2.39 Å, 1 Th at 3.07 Å and 3 Ba (2 at 3.40 and 1 at 3.41 Å). Se3 has 1 Th at 2.98 Å and 4 Ba (3 at 3.35 and 1 at 3.45 Å). Se4 has 1 Se at 2.39 Å, 1 Th at 3.13 Å and 5 Ba (2 at 3.38, 1 at 3.62 and 2 at 4.05 Å).", "Formation energy: −1.868 eV per atom, from bcc Ba (space group Im-3m), fcc Th (space group Fm-3m) and trigonal Se (space group P3_121).", "Magnetism: no moments survive from a start with parallel spins.", "Band gap (LAK): 1.51 eV, indirect, from a point near k = (0.52, 0, 0) to the zone-boundary point k = (0.5, 0.5, 0). At their nearest, the two edges' k-points lie 0.25 Å⁻¹ apart. The least direct gap is 1.53 eV, at a point near k = (0.5, 0, 0). Here k is in the reciprocal axes of the conventional cell."]}, "run_times": {"this_calculation": ["VASP, LAK single point, 2 runs (11 atoms): 3.4 min (72 k-points) and 3.7 min (24 k-points, spin-polarised, light settings) on 4 vCPUs (AMD EPYC).", "The learned potential PET-OMat, finite-difference Hessian to precondition DFT's relaxation (11 atoms): 11 s on 4 vCPUs (Intel Xeon).", "VASP, LAK relaxation (11 atoms, 24 k-points, 4 steps): 3.4 min on 16 vCPUs (AMD EPYC).", "VASP, LAK single point with band energies (11 atoms, 32 k-points, bands at 79 k-points): 11 min on 4 vCPUs (AMD EPYC).", "Together these used 2.1 vCPU-hours."]}}